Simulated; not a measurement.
{"formula": "ScAl", "space_group": "Pm-3m", "property": "optical response and colour of a metal", "method": {"name": "r²SCAN", "program": "dft", "known_error": "In our tests on 21 metals, its reflectance near 633 nm missed the measured one by 4 percentage points in the median, but by 19 to 28 in copper, TiN and AuAl₂, and in an earlier test by 38 in VN."}, "notes": ["The spectrum is that of independent particles, without local fields or spin–orbit coupling. The free electrons' damping isn't calculated, but taken as 0.1 eV. The transitions between bands are smeared by 0.1 eV, and their lifetimes, which would smooth peaks and dips, are left out.", "A reflectance is a flat surface's at normal incidence, and the colour is that of its mirror reflection in daylight. They and ε are means over polarisations. The film is free-standing and has that mean ε, and the sunlight is AM1.5G. The sphere is far smaller than the wavelength, and a value for a range is a mean over photon energy.", "The lowest plasmon is taken as the first energy at which ε₁ rises through zero with an ε₂ under 2, or under 5 if that zero is sharp. The strongest peak of energy loss can lie far higher. Over 8 eV ε₁ often grazes zero, so the plasmon can be many eV wide, and another zero could have counted. Its energy hasn't been tested against measurement.", "The remaining notes are on the crystal's structure and ground state.", "A real form can lie above another if it is made at high pressure or temperature. DFT can also misrank two forms, as r²SCAN puts rutile above anatase, and hcp Co above bcc."], "caution": "The crystal's structure or ground state is in some doubt; see the notes after the results.", "values": {"unscreened_plasma_energy_of_free_electrons_eV": 3.66, "lowest_plasmon_eV": 14.55, "interband_onset_eV": null, "reflectance_percent": {"450 nm": 55, "550 nm": 61, "633 nm": 62, "650 nm": 61}, "permittivity_at_633_nm": {"ε1": -1.2, "ε2": 32}, "interband_ε2": {"0.5 eV": 7.4, "0.75 eV": 12, "1 eV": 16, "1.25 eV": 22, "1.5 eV": 36, "2 eV": 31, "3 eV": 13, "5 eV": 5.5}, "plasmonic_quality_−ε1/ε2_at_633_nm": 0.04, "colour_CIELAB": {"L*": 82, "a*": -1, "b*": 5, "C*": 5}, "sunlight_absorbed_by_an_opaque_piece_percent": 44, "daylight_through_a_10_nm_film_percent": 17, "absorption_of_a_small_sphere_in_water_um2_per_um3": {"400 to 700 nm": 14, "700 to 1350 nm": 2.8}, "mean_interband_ε2_from_800_to_2500_nm": 18}, "structure": {"cell": {"a": 3.37}, "sites": [["Sc", "1a", 0, 0, 0], ["Al", "1b", 0.5, 0.5, 0.5]], "relaxed_in": "r²SCAN", "starting_structure": "a calculated one from the Open Quantum Materials Database"}, "ground_state": {"method": "r²SCAN", "program": "dft", "energy_above_hull_meV_per_atom": 6, "magnetic_order": "none"}, "notes_on_the_results": {"notes": ["The mean ε₁ first rises through zero at 0.62 eV, but with an ε₂ of 16 that is too damped to count as a plasmon. The lowest zero that is sharp, or has little loss, is the plasmon at 14.55 eV.", "Up to 8 eV, the mean ε₂ of the transitions between bands has local peaks of 41 at 1.6 eV and 13 at 6.2 eV. It is already over 1 at 0.3 eV, the lowest energy that is looked at, so no onset is given. A clear window, in which it stays under 1 just above the plasmon, is looked for only where the plasmon lies under 5 eV.", "Between 0.5 and 5 eV, a small sphere of it in water absorbs with its most prominent peak at 4.72 eV, where its cross-section for each volume is 86 μm² per μm³ and ε is −2.1 + 5.5i. The sphere's plasmon needs ε₁ near −3.5 and a small ε₂.", "The remaining notes are on the crystal's structure and ground state.", "The crystal's relaxation began in space group Pmma with 4 atoms in the primitive cell, and ended within 0.03 Å of the higher symmetry of space group Pm-3m.", "The crystal lies 6 meV per atom above another structure of this formula, one from OQMD in space group Pbam."]}, "run_times": {"this_property": ["r²SCAN single point with independent-particle optics (2 atoms, 1,458 k-points, 25 bands, k·p interpolation between the k-points): 15 s on 4 vCPUs (Intel Xeon)."]}}